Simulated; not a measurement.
{"formula": "Rb3LaCe2Se6", "space_group": "C2/m", "property": "magnetic ordering temperature, exchange couplings and magnons", "method": {"name": "r²SCAN+rVV10 fit to collinear orders' energies, with a classical Monte Carlo", "program": "The DFT code and UppASD 6.0.2", "known_error": "Our tests had too few crystals with such spins to give its error."}, "notes": ["These values belong to the calculated collinear order, which may well not be the real one, and another order would have others.", "The couplings are from the energies of collinear orders, with the relaxed crystal held. 16 runs were made, in cells of up to 24 atoms. The k-meshes have 12 to 27 points.", "The Curie–Weiss temperature is much rougher than an ordering temperature, and can have the wrong sign where couplings compete.", "With the same couplings, quantum spins S would have mean-field and Curie–Weiss temperatures (S + 1)/S times as large as these classical ones.", "The remaining notes are on the crystal's structure and ground state.", "r²SCAN leaves the 4f electron of trivalent Ce at the Fermi level, which can make an insulator a metal. A partly filled 4f shell has several states in r²SCAN, and a calculation can end in one that is up to 0.1 eV per atom above the lowest.", "r²SCAN+rVV10 can choose the wrong magnetic order, or give one to a crystal that really has none."], "caution": "Some of these results are doubtful; see the notes after them.", "structure": {"cell": {"a": 7.638, "b": 13.23, "c": 8.279, "beta": 107.91}, "sites": [["Rb", "2a", 0, 0, 0], ["Rb", "4g", 0, 0.3335, 0], ["La", "2d", 0, 0.5, 0.5], ["Ce", "4h", 0, 0.1668, 0.5], ["Se", "4i", 0.2319, 0, 0.7035], ["Se", "8j", 0.2359, 0.3321, 0.7035]], "relaxed_in": "r²SCAN+rVV10", "starting_structure": "a calculated one from the Alexandria database"}, "values": {"neel_temperature_K": null}, "ground_state": {"method": "r²SCAN+rVV10", "program": "dft", "energy_above_hull_meV_per_atom": 0, "magnetic_order": "antiferromagnetic", "kind_of_order_is_decided_in_this_method": false}, "notes_on_the_results": {"notes": ["Those differ slightly, which adds to the error of any difference between the runs, and can by itself fail a check.", "Because of the f moments of Ce, none of the figures below is given as a value.", "They are fitted to E = −Σ J e·e over pairs of unit vectors, so a positive J favours parallel spins. There are 7 couplings, out to 8.8 Å, which take in those of longer bonds. Of the couplings, 1 is too small to tell from none, and taken as none. The fit has no separate term for one bond within that reach, at 8.82 Å, so its coupling is either missing or taken in by others. The fit misses the energies by 0.00 meV per spin, where those energies span 0.45 meV per spin. The spins are Ce 1.0 μB, by the orders' net moments. Spin–orbit coupling is left out, and the functional describes the f moments of Ce badly, so what follows may be far from the truth.", "The chief couplings in meV, each with the first atom's number of such neighbours and how their spins lie: Ce–Ce −0.13 (3 at 4.41 Å, opposed), +0.03 (6 at 7.64 Å, parallel), 0.00 (2 at 8.28 Å, opposed), −0.05 (1 at 8.82 Å, opposed).", "All of one atom's couplings add up to: Ce +0.62 meV. In such a sum each counts as positive where it favours this order. In the model, parallel spins lie 0.44 meV per spin above this order, with the structure held.", "Cooled in UppASD, the model ends in another collinear order, 0.01 meV per spin below this order. That gain is 1.8% of the cooled state's energy. In that state the Ce–Ce pairs at 8.28 Å that are opposed in this order have a mean cosine of +1.00. The gain is under twice what the fit misses its own energies by, so it doesn't show which state is really lower.", "In a classical Monte Carlo (UppASD) the cooled state orders at 1.5 K, against 2.5 K in mean field. That state isn't the collinear order that was calculated. In one direction its order has next to no stiffness, since its layers or chains are hardly coupled or since couplings cancel, and a lone layer or chain of such spins never quite orders. So the Monte Carlo's figure is only an estimate: the temperature at which the order spreads across the finite sample that was simulated, or across one of its layers. Whether and where the real crystal orders would depend on its anisotropy and on quantum fluctuations, which are left out. The Curie–Weiss temperature is −1.0 K for these classical spins.", "The remaining notes are on the crystal's structure and ground state.", "The magnetic order is undecided, since the lowest states are too close to rank with confidence.", "The gap depends on the order: in r²SCAN+rVV10 and on the same k-points, another state, with a net moment of 2.0 μB per formula unit, has a gap that is 0.11 eV narrower.", "Beside the open 4f shell of trivalent Ce, the gap in r²SCAN+rVV10 usually opens at the 4f levels, and one of this size was typically a third of HSE06's in our tests."]}, "run_times": {"this_property": ["r²SCAN+rVV10 single point, 2 runs (12 atoms, 3×3×3 k-mesh, spin-polarised): 73 s to 1.9 min each on 4 vCPUs (AMD EPYC).", "r²SCAN+rVV10 single point, 9 runs (24 atoms, 12 k-points, spin-polarised): 44 s to 1.8 min each on 16 vCPUs (Intel Xeon), summing to 11 min.", "r²SCAN+rVV10 single point, 5 runs (24 atoms, spin-polarised): from 23 s (12 k-points) to 49 s (18 k-points) on 16 vCPUs (Intel Xeon), summing to 2.6 min.", "UppASD, classical Heisenberg Monte Carlo temperature scan with the model's ground state (2 spins and 12 couplings per cell, supercells of some thousands of spins): 33 s on 16 vCPUs (Intel Xeon).", "Together these used 3.9 vCPU-hours."]}}